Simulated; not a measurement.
{"formula": "Ca8Ir2Ga", "space_group": "C2/m", "property": "electric field gradients and quadrupole couplings", "method": {"name": "r²SCAN", "program": "dft", "known_error": "These runs use's own PAW data, which differ from the ground state's."}, "notes": ["The gradients are for atoms at rest. Vzz is the tensor's principal value of largest size. A coupling is the size of eQVzz/h, for the isotope's tabulated quadrupole moment Q (Stone, IAEA, INDC(NDS)-0833, 2021). A site's number counts its element's sites in the structure's order.", "Spin–orbit coupling is left out, which can move the gradients at and beside Ir. In our tests it moved some heavy elements' by next to nothing, and Bi's in Bi₂Se₃ by over half."], "caution": "Some of these results are doubtful; see the notes after them.", "values": {"sites": {"Ca1": {"Vzz_1e21_V_per_m2": -3.17, "asymmetry": 0.96, "isotope": "43Ca", "quadrupole_coupling_size_MHz": 3.13, "highest_NQR_line_MHz": 0.604}, "Ca2": {"Vzz_1e21_V_per_m2": 2.69, "asymmetry": 0.02, "isotope": "43Ca", "quadrupole_coupling_size_MHz": 2.66, "highest_NQR_line_MHz": 0.569}, "Ca3": {"Vzz_1e21_V_per_m2": 2.04, "asymmetry": 0.89, "isotope": "43Ca", "quadrupole_coupling_size_MHz": 2.01, "highest_NQR_line_MHz": 0.394}, "Ir": {"Vzz_1e21_V_per_m2": -3.2, "asymmetry": 0.75, "Vzz_axis": "at 73° to its shortest bond (to Ca)", "isotope": "191Ir", "quadrupole_coupling_size_MHz": 63.1, "highest_NQR_line_MHz": 34.4}, "Ga": {"Vzz_1e21_V_per_m2": -0.99, "asymmetry": 0.11, "isotope": "69Ga", "quadrupole_coupling_size_MHz": 4.1, "highest_NQR_line_MHz": 2.05}}}, "structure": {"cell": {"a": 8.971, "b": 13.136, "c": 5.627, "beta": 103.52}, "sites": [["Ca", "4g", 0, 0.2427, 0], ["Ca", "4i", 0.3768, 0, 0.2044], ["Ca", "8j", 0.1936, 0.135, 0.581], ["Ir", "4h", 0, 0.3164, 0.5], ["Ga", "2a", 0, 0, 0]], "relaxed_in": "r²SCAN", "starting_structure": "a calculated one from the Alexandria database"}, "ground_state": {"method": "r²SCAN", "program": "dft", "energy_above_hull_meV_per_atom": 69, "magnetic_order": "none", "kind_of_order_is_decided_in_this_method": false}, "notes_on_the_results": {"notes": ["By Löwdin's projections in the DFT code, Ir's d orbitals hold 8.40 electrons, and dxy + dx²−y² − (dxz + dyz)/2 − dz² is −0.02, with z along the axis of Vzz. These counts move charge from anions to cations, so they compare only between sites with like neighbours, and to about 0.03 electron. A positive imbalance makes Vzz more positive, but uneven p orbitals, which aren't counted, often outweigh it.", "The gradient at Ir is less sure than the known error says.", "At Ca1, Ca2, Ca3 and Ga, a coarser mesh of k-points may change the gradient by up to a quarter, or by 0.04 × 10²¹ V/m² where it is small.", "Where the asymmetry is near 1, Vzz's sign and axis say little.", "The remaining notes are on the crystal's structure and ground state.", "The crystal's relaxation began in space group Cm with 11 atoms in the primitive cell, and ended within 0.03 Å of the higher symmetry of space group C2/m."]}, "run_times": {"this_property": ["r²SCAN single point with electric field gradients (11 atoms, 640 k-points): 3.2 min on 4 vCPUs (Intel Xeon).", "r²SCAN single point with electric field gradients on a coarser k-mesh as a check (11 atoms, 324 k-points): 76 s on 4 vCPUs (Intel Xeon).", "r²SCAN single point (11 atoms, 324 k-points): 35 s on 16 vCPUs (Intel Xeon).", "Together these used 27 vCPU-minutes."]}}